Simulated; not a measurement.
{"formula": "Zr5FePb3", "space_group": "P6_3/mcm", "property": "magnetic ground state among collinear orders", "method": {"name": "r²SCAN", "program": "dft", "known_error": "On metals of V to Ni other than oxides and halides in our tests, it told rightly whether a magnet has a net moment or is an antiferromagnet in 82 of 96, made strong magnets' net moments 14% too large on average, and gave moments to 13 of 22 that have no magnetic order. Its competing phases and elements may have used any of our builds. Put on one zero, their energies agreed within 0.13 meV per atom in nine of ten, but about one magnetic run in fifty ended in another state."}, "notes": ["The moments are spins alone, and a site's is that within a sphere whose radius is about 0.4 of its atom's shortest bond.", "A label such as Zr2 counts that element's sites, in the structure's order.", "The values with spin–orbit coupling rest on a further run, with no atom moved and the spins started along c. All the others leave it out.", "The polarisation is averaged over about 0.1 eV.", "Moments that are too large can reverse the polarisation's sign, as they do in iron.", "r²SCAN puts the magnetic metals Cr, Fe and Co too low in energy beside many of their compounds, so one that has been made can seem unstable, most of all where that element is among its competing phases.", "In our tests r²SCAN made most magnetic metals' net moments too large, a few by over half. A weak moment can be several times too large, and even a large one may not be real."], "caution": "Some of these results are doubtful; see the notes after them.", "values": {"magnetic_order": "ferromagnetic", "kind_of_order_is_decided_in_this_method": true, "net_moment_μB_per_formula_unit": 1.05, "magnetisation_T": 0.062, "site_moments_μB": {"Zr2": -0.26, "Fe": 2.34, "Pb": 0.04}, "spin_polarisation_at_fermi_level_percent": 1, "with_spin_orbit": {"sizes_of_spin_moments_μB": {"Zr": {"from": 0.0, "to": 0.27}, "Fe": 2.35}, "net_spin_moment_μB_per_formula_unit": 1.01}, "without_it_on_the_same_k_points": {"sizes_of_spin_moments_μB": {"Zr": {"from": 0.0, "to": 0.26}, "Fe": 2.36}, "net_spin_moment_μB_per_formula_unit": 1.05}, "list_of_orders": [{"order": "parallel spins", "energy_meV_per_magnetic_atom": 0}, {"order": "spins opposed in none of the Fe–Fe pairs at 2.96 Å and 2/3 at 8.78 Å", "energy_meV_per_magnetic_atom": 8.4}, {"order": "spins opposed in half of the Fe–Fe pairs at 2.96 Å and none at 8.78 Å", "energy_meV_per_magnetic_atom": 69}, {"order": "spins opposed in half of the Fe–Fe pairs at 2.96 Å and 2/3 at 8.78 Å", "energy_meV_per_magnetic_atom": 70}, {"order": "spins opposed in all of the Fe–Fe pairs at 2.96 Å and 2/3 at 8.78 Å", "energy_meV_per_magnetic_atom": 103}]}, "structure": {"cell": {"a": 8.783, "c": 5.917}, "sites": [["Zr", "4d", "1/3", "2/3", 0], ["Zr", "6g", 0.2528, 0, 0.25], ["Fe", "2b", 0, 0, 0], ["Pb", "6g", 0.6108, 0, 0.25]], "relaxed_in": "r²SCAN", "starting_structure": "a calculated one from the Open Quantum Materials Database"}, "ground_state": {"method": "r²SCAN", "program": "dft", "energy_above_hull_meV_per_atom": 9}, "notes_on_the_results": {"notes": ["By their coarse meshes of k-points, the list's energies can be several meV off.", "The opposed moments on Zr are too small to count in the order's name, and over 0.5 μB they would make it ferrimagnetic.", "This is the lowest state found from 11 collinear starts. The list's distances and energies, per Fe, are from rougher runs with fewer k-points, on the structure relaxed from parallel spins. With the full k-points, and relaxed only where that promised a gain, the best other state lies 10.2 meV per Fe higher. The list leaves out further states, from +125 up."]}}